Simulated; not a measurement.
{"formula": "Nb2VIr", "space_group": "Ama2", "property": "Bader charges", "method": {"name": "r²SCAN, with Bader's analysis of the density", "program": "our DFT code", "known_error": "In our tests on over 100 crystals, our DFT code's and VASP's mean charges of an element differed by 0.01 e in the median, and by about 0.3 e at most, in perchlorates, where our DFT code's match a calculation with all the electrons."}, "notes": ["Sites are numbered by element in the order of the structure's list, and are given only where an element's atoms differ by 0.05 e or more.", "A Bader charge is not an oxidation state: in a salt it's usually smaller, and in an alloy it also counts how the atoms share the space.", "Our own script averages the atoms' charges, and gives any maximum of the density on a bond between two like atoms of a non-metal or metalloid to those atoms.", "Electrons between the atoms, as in an electride, count as an atom's unless the density has a maximum there.", "The values leave out spin–orbit coupling."], "structure": {"cell": {"a": 5.063, "b": 7.101, "c": 7.086}, "sites": [["Nb", "4a", 0, 0, 0], ["Nb", "4b", 0.25, 0.1246, 0.3814], ["V", "4b", 0.25, 0.3761, 0.1303], ["Ir", "4b", 0.25, 0.2474, 0.7533]], "relaxed_in": "r²SCAN", "starting_structure": "a calculated one from the Open Quantum Materials Database"}, "values": {"mean_charges_e": {"Nb": 0.76, "V": 0.8, "Ir": -2.31}, "charges_of_unlike_sites_e": {"Nb1": 0.78, "Nb2": 0.73}, "mean_basin_volumes_Å3": {"Nb": 14.5, "V": 11.2, "Ir": 23.5}}, "ground_state": {"method": "r²SCAN", "program": "our DFT code", "energy_above_hull_meV_per_atom": 49, "magnetic_order": "none"}, "run_times": {"this_property": ["Our DFT code, r²SCAN single point with Bader charges (8 atoms, 700 k-points): 41 s on 4 vCPUs (AMD EPYC)."]}}